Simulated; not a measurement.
{"formula": "SrRhRuO6", "space_group": "P312", "property": "band gap and magnetic moments under pressure", "method": {"name": "r²SCAN, from cells of slightly less and more volume with the shape and atoms relaxed, at 0 K", "program": "dft", "known_error": "In our tests of r²SCAN on nine mostly stiff crystals without moments, the gap's dE/d ln V was on average 1.0 eV from the measured one and its dE/dP 7 meV per GPa, though a soft crystal's error per GPa can be many times that, and those tests say nothing of a magnet's slopes."}, "notes": ["The remaining notes are on the crystal's structure and ground state.", "The ground state leaves out spin–orbit coupling, which is strong on Rh and Ru, and can change or remove the moments, and with them the order and any gap.", "r²SCAN can choose the wrong magnetic order, or give one to a crystal that really has none."], "caution": "Some of these results are doubtful; see the notes after them.", "values": {"gap_slope_with_pressure_meV_per_GPa": -8.6, "gap_slope_with_log_volume_eV": 0.76, "least_direct_gap_slope_with_log_volume_eV": 0.51, "log_moment_slope_with_log_volume": 0.56, "hydrostatic_bulk_modulus_GPa": 87.8}, "structure": {"cell": {"a": 5.214, "c": 5.233}, "sites": [["Sr", "1a", 0, 0, 0], ["Rh", "1d", "1/3", "2/3", 0.5], ["Ru", "1f", "2/3", "1/3", 0.5], ["O", "6l", 0.3868, 0.0049, 0.2975]], "relaxed_in": "r²SCAN", "starting_structure": "a calculated one from the Alexandria database"}, "ground_state": {"method": "r²SCAN", "program": "dft", "energy_above_hull_meV_per_atom": 28, "band_gap_eV": 0.16, "magnetic_order": "antiferromagnetic"}, "notes_on_the_results": {"notes": ["With 1% less and more volume (steps of 0.01 in ln V), and the shape and atoms relaxed, in the same magnetic order, the pressure changes by +0.90 and −0.86 GPa, which is a bulk modulus of 87.8 GPa. Each 1% of volume changes a by 0.12% and c by 0.75%.", "The r²SCAN gap changes by −8 meV when squeezed and by +7 meV when stretched, so dE/d ln V is 0.76 eV and dE/dP is −8.6 meV per GPa.", "The least direct gap changes by −5 meV when squeezed and by +5 meV when stretched, so its dE/d ln V is 0.51 eV and its dE/dP is −5.8 meV per GPa.", "The integral of the spin density's size, which is 0.30 μB per atom, changes by −0.57% when squeezed and by +0.54% when stretched, so d ln m/d ln V is 0.56.", "A slope of under 1 eV in the volume is within the method's error, so even its sign is unsure.", "The remaining notes are on the crystal's structure and ground state.", "Without a U, the gap in r²SCAN of a compound with moments on an open d shell can be several times too narrow."]}, "run_times": {"this_property": ["r²SCAN relaxation in a fixed cell, 5 runs (18 atoms, 196 k-points, spin-polarised): from 16 s (1 step) to 30 s (4 steps) on 16 vCPUs (AMD EPYC), summing to 2.0 min.", "r²SCAN single point with band energies, 3 runs (18 atoms, 196 k-points, spin-polarised): from 21 s (bands at 73 k-points) to 33 s (bands at 70 k-points) on 16 vCPUs (AMD EPYC), summing to 78 s.", "Together these used 52 vCPU-minutes."]}}